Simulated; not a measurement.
{"formula": "Bi2ZnCrO6", "space_group": "Cm", "property": "band gap and magnetic moments under pressure", "method": {"name": "r²SCAN+U (U = 1 eV on Cr), from cells of slightly less and more volume with the shape and atoms relaxed, at 0 K", "program": "dft", "known_error": "In our tests of r²SCAN on nine mostly stiff crystals without moments, the gap's dE/d ln V was on average 1.0 eV from the measured one and its dE/dP 7 meV per GPa, though a soft crystal's error per GPa can be many times that, and those tests say nothing of a magnet's slopes."}, "notes": ["The slopes leave out spin–orbit coupling, which can change them.", "The remaining notes are on the crystal's structure and ground state.", "In our tests on oxides, the gap in r²SCAN with a U missed measured ones by 0.5 eV on average, and was about as often too wide as too narrow.", "r²SCAN+U can choose the wrong magnetic order, or give one to a crystal that really has none."], "caution": "Some of these results are doubtful; see the notes after them.", "values": {"gap_slope_with_pressure_meV_per_GPa": -1.4, "gap_slope_with_log_volume_eV": 0.12, "least_direct_gap_slope_with_log_volume_eV": 0.64, "log_moment_slope_with_log_volume": 0.13, "hydrostatic_bulk_modulus_GPa": 87.0}, "structure": {"cell": {"a": 7.491, "b": 7.745, "c": 5.676, "beta": 128.7}, "sites": [["Bi", "4b", 0, 0.2286, 0], ["Zn", "2a", 0.4852, 0, 0.4655], ["Cr", "2a", 0.9248, 0, 0.3808], ["O", "2a", 0.0972, 0, 0.7745], ["O", "2a", 0.1541, 0, 0.321], ["O", "2a", 0.638, 0, 0.2645], ["O", "2a", 0.7406, 0, 0.8858], ["O", "4b", 0.3993, 0.2484, 0.307]], "relaxed_in": "r²SCAN+U (U = 1 eV on Cr)", "starting_structure": "a calculated one from the Alexandria database"}, "ground_state": {"method": "r²SCAN+U", "program": "dft", "energy_above_hull_meV_per_atom": 88, "band_gap_eV": 1.01, "band_gap_with_spin_orbit_eV": 0.98, "magnetic_order": "antiferromagnetic"}, "notes_on_the_results": {"notes": ["With 2% less and more volume (steps of 0.02 in ln V), and the shape and atoms relaxed, in the same magnetic order, the pressure changes by +1.88 and −1.60 GPa, which is a bulk modulus of 87.0 GPa. Each 1% of volume changes a by 0.15%, b by 0.11% and c by 0.58%, and the angles too.", "The r²SCAN+U gap changes by −2 meV when squeezed and by +3 meV when stretched, so dE/d ln V is 0.12 eV and dE/dP is −1.4 meV per GPa.", "The least direct gap changes by −9 meV when squeezed and by +16 meV when stretched, so its dE/d ln V is 0.64 eV and its dE/dP is −7.3 meV per GPa. The two sides differ, so that slope is rough.", "The integral of the spin density's size, which is 0.24 μB per atom, changes by −0.30% when squeezed and by +0.22% when stretched, so d ln m/d ln V is 0.13.", "A slope of under 1 eV in the volume is within the method's error, so even its sign is unsure."]}, "run_times": {"this_property": ["r²SCAN+U relaxation in a fixed cell, 9 runs (20 atoms, 150 k-points, spin-polarised): from 1.7 min to 4.9 min (both of those: 6 steps) on 16 vCPUs (Intel Xeon), summing to 29 min.", "r²SCAN+U single point with band energies, 3 runs (20 atoms, 150 k-points, spin-polarised): from 36 s to 63 s (both of those: bands at 51 k-points) on 16 vCPUs (Intel Xeon), summing to 2.4 min.", "Together these used 8.3 vCPU-hours."]}}